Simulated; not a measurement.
{"formula": "CaAc4S7", "space_group": "Cm", "property": "Bader charges", "method": {"name": "r²SCAN+rVV10, with Bader's analysis of the density", "program": "our DFT code", "known_error": "In our tests on over 100 crystals, our DFT code's and VASP's mean charges of an element differed by 0.01 e in the median, and by about 0.3 e at most, in perchlorates, where our DFT code's match a calculation with all the electrons."}, "notes": ["Sites are numbered by element in the order of the structure's list, and are given only where an element's atoms differ by 0.05 e or more.", "A Bader charge is not an oxidation state: in a salt it's usually smaller, and in an alloy it also counts how the atoms share the space.", "Our own script averages the atoms' charges, and gives any maximum of the density on a bond between two like atoms of a non-metal or metalloid to those atoms.", "The values leave out spin–orbit coupling.", "The remaining notes are on the crystal's structure and ground state.", "The gap in r²SCAN+rVV10 is typically 20 to 30% too narrow, by our tests."], "values": {"mean_charges_e": {"Ca": 1.53, "Ac": 2.07, "S": -1.4}, "charges_of_unlike_sites_e": {"S1": -1.37, "S2": -1.39, "S3": -1.45, "S4": -1.38, "S5": -1.42, "S6": -1.39, "S7": -1.42}, "mean_basin_volumes_Å3": {"Ca": 13.7, "Ac": 24.7, "S": 32.6}}, "structure": {"cell": {"a": 13.917, "b": 4.185, "c": 12.176, "beta": 106}, "sites": [["Ca", "2a", 0, 0, 0], ["Ac", "2a", 0.1197, 0, 0.4172], ["Ac", "2a", 0.2276, 0, 0.8568], ["Ac", "2a", 0.4286, 0, 0.6307], ["Ac", "2a", 0.8143, 0, 0.2253], ["S", "2a", 0.077, 0, 0.6374], ["S", "2a", 0.16, 0, 0.1959], ["S", "2a", 0.3867, 0, 0.0748], ["S", "2a", 0.4596, 0, 0.3783], ["S", "2a", 0.5986, 0, 0.9104], ["S", "2a", 0.7796, 0, 0.4746], ["S", "2a", 0.8532, 0, 0.7818]], "relaxed_in": "r²SCAN+rVV10", "starting_structure": "a calculated one from the Alexandria database"}, "ground_state": {"method": "r²SCAN+rVV10", "program": "our DFT code", "energy_above_hull_meV_per_atom": 67, "magnetic_order": "none"}, "run_times": {"this_property": ["Our DFT code, r²SCAN+rVV10 single point with Bader charges (12 atoms, 120 k-points): 33 s on 16 vCPUs (Intel Xeon)."]}}